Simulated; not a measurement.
{"formula": "NaTlAu2Te2", "space_group": "P-3m1", "property": "band gap", "method": {"name": "HSE06, without phonons or spin–orbit coupling, but for the values that name the coupling", "program": "dft", "known_error": "In our tests HSE06 closed several narrow gaps, of up to 0.3 eV, and an optical one of 0.75 eV. A zero can also be false where the real crystal has a lower symmetry."}, "notes": ["The calculation keeps the crystal's symmetry, so it could miss a gap that needs orbitals or charges to order, or atoms to pair."], "caution": "The crystal's structure or ground state is in some doubt; see the notes after the results.", "structure": {"cell": {"a": 4.666, "c": 8.741}, "sites": [["Na", "1a", 0, 0, 0], ["Tl", "1b", 0, 0, 0.5], ["Au", "2d", "1/3", "2/3", 0.2261], ["Te", "2d", "1/3", "2/3", 0.764]], "relaxed_in": "r²SCAN+rVV10", "starting_structure": "a calculated one from the Open Quantum Materials Database"}, "values": {"band_gap_eV": 0.0, "band_gap_with_spin_orbit_eV": 0.0}, "ground_state": {"method": "r²SCAN+rVV10", "program": "dft", "energy_above_hull_meV_per_atom": 23, "band_gap_eV": 0.0, "band_gap_with_spin_orbit_eV": 0.0, "magnetic_order": "none"}, "notes_on_the_results": {"notes": ["The valence and conduction bands overlap, by at least 0.04 eV.", "When HSE06 is made self-consistent with spin–orbit coupling, any gap is still under 0.05 eV.", "The remaining notes are on the crystal's structure and ground state.", "The ground state's bands, in r²SCAN+rVV10, touch or overlap only slightly, and that functional can close a real gap."]}, "run_times": {"this_property": ["HSE06 single point with band energies (6 atoms, 108 k-points, bands at 4 k-points): 32 s on 16 vCPUs (Intel Xeon).", "HSE06+SOC single point with band energies, 3 runs (6 atoms, 108 k-points): from 7.6 min (bands at 2 k-points) to 8.4 min (bands at 21 k-points) on 16 vCPUs (Intel Xeon), summing to 24 min.", "Together these used 6.6 vCPU-hours."]}}